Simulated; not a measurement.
{"material": "amorphous Hf₀.₉Ca₀.₁O₁.₉ on InAlAs₂", "family": "amorphous insulators on silicon, germanium and other cubic channels", "design": {"channel": "InAlAs2", "host": "Hf", "guest": "Ca", "share": 0.1, "nitrogen": 0}, "what": "one cell of amorphous Hf₀.₉Ca₀.₁O₁.₉", "formula": "Ca3Hf31O65", "method": "Quenched from the melt with the learned potential PET-MAD, which also gave the vibrations, and relaxed with its cell in r²SCAN (our DFT code). The gap with vibrations is from one snapshot, so its difference from the gap at rest is noisy. A gap is at Γ. It passes over one filled level for every 20 anions, and up to as many empty ones that are spread over fewer than ten atoms. The optical permittivity is from r²SCAN in VASP.", "check_against_measurements": {"summary": "This method failed its check, against internal photoemission from one group on 12 channels and photoemission from seven groups on silicon. Between channels, a change in the insulator's conduction edge over the channel's valence edge was 0.68 eV off (root mean square), where 0.5 was allowed and predicting no change gives 0.70. A change of insulator was 0.69 eV off for electrons, against 0.64, and 0.87 for holes, against 0.92. Without silica, both were about twice as far off as predicting no change. Against internal photoemission, the conduction edges of insulators other than silica lay 0.5 eV too low on silicon, on average, and 0.5 eV too high on germanium. Barriers for holes were 0.7 eV too high on average, and Al₂O₃'s and HfO₂'s on silicon 0.9 to 2.3 eV too high. Nine of the alloy channels weren't compared, SiGe among them. The channel's gap, which the barrier for electrons subtracts, is unchecked, as are the density, the permittivity and the bonds.", "properties": {}}, "caveats": ["By our own rule, a cell is partly crystallised if its cations' strongest Bragg peak is over half a perfect crystal's. Glassy ones have 0.15 to 0.4 of it, and some lie between.", "The hybrid's gaps of these glasses can miss those of real films by about 2 eV either way. Silica's is 9.9 eV against a measured 8.9 (Afanas'ev and Stesmans, 2000)."], "quench_ps": 13.8, "partly_crystallised": false, "density_g_cm3": 8.513, "optical_permittivity_zz": 3.909, "gap_ev": {"r2scan": 4.637, "hse06": 5.719, "dielectric_dependent_pbe0": 6.532, "dielectric_dependent_pbe0_with_vibrations": 6.227}, "cations": {"Ca": {"anions_around": 5.333, "median_bond_angstrom": 2.435}, "Hf": {"anions_around": 6.484, "median_bond_angstrom": 2.119}}, "largest_force_left_ev_angstrom": 0.048, "structure_from_learned_potential": {"lattice_angstrom": [[10.911, 0.0, 0.0], [0.0, 10.911, 0.0], [0.0, 0.0, 10.911]], "sites_fractional": [["O", 0.2358, 0.5756, 0.8624], ["Hf", 0.2257, 0.3156, 0.3347], ["Hf", 0.7586, 0.0565, 0.2276], ["Hf", 0.8726, 0.5695, 0.0725], ["O", 0.2553, 0.3976, 0.6555], ["O", 0.5832, 0.9189, 0.623], ["O", 0.8953, 0.108, 0.7544], ["Hf", 0.9158, 0.8096, 0.3354], ["Hf", 0.6101, 0.5842, 0.9257], ["Hf", 0.1597, 0.4823, 0.0084], ["O", 0.4335, 0.7181, 0.5383], ["O", 0.4382, 0.9663, 0.4263], ["Hf", 0.6505, 0.8455, 0.9417], ["Hf", 0.0896, 0.9658, 0.0868], ["O", 0.8712, 0.4252, 0.1916], ["O", 0.4569, 0.2148, 0.0201], ["O", 0.057, 0.3285, 0.2758], ["O", 0.7492, 0.6973, 0.0185], ["Hf", 0.6157, 0.3167, 0.0148], ["O", 0.6684, 0.7083, 0.792], ["Hf", 0.4313, 0.517, 0.1948], ["Ca", 0.8759, 0.2409, 0.5251], ["O", 0.9142, 0.8016, 0.5312], ["O", 0.621, 0.1132, 0.3408], ["O", 0.1615, 0.1074, 0.1818], ["O", 0.7321, 0.4647, 0.0025], ["O", 0.5079, 0.7295, 0.0054], ["O", 0.6881, 0.2031, 0.6248], ["O", 0.2406, 0.9304, 0.5249], ["Hf", 0.02, 0.23, 0.8278], ["O", 0.4577, 0.4952, 0.6058], ["O", 0.2567, 0.8865, 0.2186], ["Hf", 0.1013, 0.8117, 0.5352], ["O", 0.5787, 0.5887, 0.2808], ["O", 0.3561, 0.1806, 0.2682], ["O", 0.7322, 0.2099, 0.1129], ["O", 0.1887, 0.6577, 0.5866], ["Hf", 0.2967, 0.2158, 0.6268], ["O", 0.1965, 0.8521, 0.9696], ["O", 0.784, 0.9226, 0.8339], ["O", 0.696, 0.9764, 0.059], ["O", 0.9781, 0.332, 0.6915], ["Hf", 0.465, 0.1094, 0.8638], ["O", 0.505, 0.9357, 0.8793], ["O", 0.583, 0.426, 0.8136], ["O", 0.9912, 0.5229, 0.943], ["Hf", 0.4019, 0.8885, 0.6072], ["O", 0.4703, 0.2139, 0.5213], ["O", 0.0738, 0.6842, 0.3728], ["Ca", 0.5492, 0.7857, 0.3467], ["O", 0.4766, 0.4818, 0.0112], ["O", 0.2896, 0.0816, 0.9404], ["Hf", 0.721, 0.5375, 0.4089], ["O", 0.2875, 0.6297, 0.0854], ["O", 0.5481, 0.3623, 0.1889], ["O", 0.0679, 0.5708, 0.158], ["O", 0.8523, 0.6347, 0.2882], ["O", 0.1599, 0.4618, 0.4353], ["O", 0.9158, 0.0535, 0.1047], ["Hf", 0.618, 0.0663, 0.5239], ["O", 0.0144, 0.8144, 0.1664], ["O", 0.7552, 0.8866, 0.2993], ["O", 0.7989, 0.0268, 0.5268], ["O", 0.0671, 0.9251, 0.3808], ["O", 0.2724, 0.3512, 0.9182], ["Hf", 0.516, 0.2668, 0.3379], ["Hf", 0.3363, 0.7276, 0.9166], ["Hf", 0.5887, 0.3516, 0.6306], ["Hf", 0.1929, 0.9759, 0.8112], ["O", 0.3009, 0.8274, 0.7574], ["Hf", 0.3765, 0.4496, 0.7995], ["Hf", 0.2604, 0.0148, 0.353], ["O", 0.052, 0.9036, 0.6955], ["Hf", 0.3181, 0.5617, 0.4949], ["O", 0.2734, 0.3922, 0.1604], ["Hf", 0.5849, 0.6474, 0.6407], ["O", 0.3872, 0.4148, 0.3696], ["Hf", 0.0, 0.5028, 0.3271], ["O", 0.8844, 0.2518, 0.9523], ["O", 0.2126, 0.1786, 0.4609], ["Hf", 0.804, 0.0873, 0.9374], ["O", 0.3264, 0.642, 0.3214], ["O", 0.1589, 0.1485, 0.7293], ["O", 0.6444, 0.1696, 0.8869], ["O", 0.876, 0.1703, 0.3077], ["O", 0.6963, 0.5047, 0.6079], ["O", 0.3651, 0.0514, 0.7054], ["Hf", 0.8699, 0.9423, 0.671], ["O", 0.4526, 0.627, 0.799], ["O", 0.4385, 0.2693, 0.7469], ["O", 0.0492, 0.0376, 0.9198], ["Hf", 0.2745, 0.2207, 0.0661], ["Hf", 0.935, 0.2548, 0.1477], ["Ca", 0.0607, 0.5001, 0.6421], ["O", 0.8901, 0.4602, 0.4636], ["O", 0.0923, 0.2914, 0.0268], ["O", 0.6388, 0.3693, 0.4341], ["O", 0.6725, 0.6967, 0.4842], ["Hf", 0.1841, 0.7171, 0.2184]]}, "structure_after_r2scan": {"lattice_angstrom": [[11.086, 0.08, -0.012], [0.08, 11.048, -0.048], [-0.012, -0.048, 10.659]], "sites_fractional": [["O", 0.2351, 0.5715, 0.8598], ["Hf", 0.2238, 0.3169, 0.3335], ["Hf", 0.7612, 0.057, 0.2265], ["Hf", 0.8715, 0.5671, 0.0707], ["O", 0.2618, 0.401, 0.6526], ["O", 0.579, 0.928, 0.5927], ["O", 0.9036, 0.1083, 0.759], ["Hf", 0.9114, 0.8029, 0.3328], ["Hf", 0.6058, 0.5895, 0.9324], ["Hf", 0.1612, 0.4795, 0.0114], ["O", 0.4297, 0.7179, 0.5405], ["O", 0.4075, 0.9476, 0.4009], ["Hf", 0.6536, 0.8473, 0.9396], ["Hf", 0.088, 0.9591, 0.0876], ["O", 0.877, 0.4226, 0.1858], ["O", 0.4571, 0.224, 0.0141], ["O", 0.0535, 0.3234, 0.2847], ["O", 0.7471, 0.6965, 0.0205], ["Hf", 0.6151, 0.3203, 0.0141], ["O", 0.6621, 0.7081, 0.7921], ["Hf", 0.4245, 0.5162, 0.2002], ["Ca", 0.8919, 0.2489, 0.5333], ["O", 0.915, 0.8043, 0.5343], ["O", 0.6185, 0.1096, 0.3388], ["O", 0.1586, 0.1027, 0.1827], ["O", 0.7277, 0.4683, 0.0071], ["O", 0.5043, 0.7404, 0.0047], ["O", 0.7034, 0.2171, 0.6251], ["O", 0.2283, 0.9317, 0.5359], ["Hf", 0.0281, 0.2269, 0.8368], ["O", 0.4582, 0.495, 0.6087], ["O", 0.2367, 0.8803, 0.2091], ["Hf", 0.0988, 0.8063, 0.5389], ["O", 0.5707, 0.5913, 0.2758], ["O", 0.3547, 0.1898, 0.2532], ["O", 0.7318, 0.2097, 0.1114], ["O", 0.1842, 0.6547, 0.596], ["Hf", 0.2988, 0.2184, 0.6271], ["O", 0.1941, 0.8499, 0.9619], ["O", 0.7862, 0.9243, 0.8321], ["O", 0.6964, 0.9797, 0.0584], ["O", 0.9971, 0.3376, 0.7012], ["Hf", 0.4696, 0.1114, 0.8596], ["O", 0.5233, 0.944, 0.8647], ["O", 0.5833, 0.4258, 0.8191], ["O", 0.9953, 0.5243, 0.9354], ["Hf", 0.4009, 0.8938, 0.5915], ["O", 0.4793, 0.2101, 0.5224], ["O", 0.0666, 0.6816, 0.3774], ["Ca", 0.5561, 0.7925, 0.3424], ["O", 0.4699, 0.4875, 0.0106], ["O", 0.3036, 0.0762, 0.9406], ["Hf", 0.7145, 0.5325, 0.4056], ["O", 0.2827, 0.628, 0.0856], ["O", 0.5453, 0.3644, 0.189], ["O", 0.0656, 0.5654, 0.1604], ["O", 0.8493, 0.631, 0.2838], ["O", 0.1597, 0.4633, 0.432], ["O", 0.9153, 0.0514, 0.102], ["Hf", 0.6386, 0.0787, 0.5248], ["O", 0.0065, 0.807, 0.162], ["O", 0.7574, 0.8893, 0.3006], ["O", 0.8116, 0.0321, 0.53], ["O", 0.0643, 0.9194, 0.3796], ["O", 0.2678, 0.3484, 0.9142], ["Hf", 0.5097, 0.262, 0.3344], ["Hf", 0.3343, 0.7261, 0.9149], ["Hf", 0.589, 0.3531, 0.6288], ["Hf", 0.2021, 0.9766, 0.807], ["O", 0.3158, 0.8314, 0.7576], ["Hf", 0.3831, 0.4469, 0.8062], ["Hf", 0.2394, 0.0058, 0.3527], ["O", 0.0555, 0.8973, 0.7049], ["Hf", 0.3116, 0.5558, 0.5039], ["O", 0.2685, 0.3935, 0.159], ["Hf", 0.579, 0.6454, 0.6387], ["O", 0.3843, 0.4105, 0.3738], ["Hf", 0.998, 0.4992, 0.3333], ["O", 0.8862, 0.2506, 0.9546], ["O", 0.221, 0.1775, 0.4581], ["Hf", 0.7993, 0.0932, 0.9351], ["O", 0.3151, 0.6349, 0.3259], ["O", 0.1648, 0.1485, 0.7268], ["O", 0.6452, 0.1756, 0.882], ["O", 0.874, 0.1706, 0.3111], ["O", 0.6914, 0.5044, 0.6065], ["O", 0.3697, 0.054, 0.6993], ["Hf", 0.8803, 0.944, 0.6749], ["O", 0.4517, 0.624, 0.8023], ["O", 0.4415, 0.2711, 0.7464], ["O", 0.0687, 0.0463, 0.9232], ["Hf", 0.2772, 0.216, 0.0648], ["Hf", 0.9367, 0.2517, 0.151], ["Ca", 0.0779, 0.5153, 0.7119], ["O", 0.8769, 0.4515, 0.4551], ["O", 0.0937, 0.2902, 0.0287], ["O", 0.6278, 0.3716, 0.4293], ["O", 0.6691, 0.6932, 0.4811], ["Hf", 0.1767, 0.7107, 0.2206]]}, "run_times": ["r²SCAN and HSE06 on the channel's crystal in our DFT code (8 atoms): 322 s on 16 vCPUs (Intel Xeon).", "melt, quench and vibrations of the glass with PET-MAD, 6 runs (99 atoms): 1,165 to 2,119 s each on 4 vCPUs (AMD EPYC, Intel Xeon).", "r²SCAN relaxation of the glass in our DFT code, 6 runs (99 atoms): 106 to 568 s each on 16 vCPUs (AMD EPYC, Intel Xeon).", "levels of the glass in our DFT code, once with HSE06 and twice with dielectric-dependent PBE0, 6 runs (99 atoms): 459 to 1,024 s each on 16 vCPUs (AMD EPYC, Intel Xeon).", "melt and quench of the insulator on the channel with PET-MAD, 10 runs (239 atoms): 712 to 2,001 s each on 16 vCPUs (AMD EPYC, Intel Xeon).", "r²SCAN relaxation of the stack in our DFT code, 10 runs (239 atoms): 328 to 1,523 s each on 16 vCPUs (AMD EPYC, Intel Xeon)."]}